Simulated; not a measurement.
{"formula": "CsBr2F7", "space_group": "P2_1/c", "property": "relaxed structure and formation energy", "method": {"name": "r²SCAN", "program": "dft", "known_error": "On oxides and halides in our tests, it missed measured formation enthalpies by 0.07 eV per atom and volumes by 1% on average. Its competing phases and elements may have used any of our builds. Put on one zero, their energies agreed within 0.13 meV per atom in nine of ten, but about one magnetic run in fifty ended in another state."}, "notes": ["A learned potential took the relaxation's first steps, and DFT finished it. No distortion of lower symmetry was looked for, except any that an order of spins or orbitals brings, so the crystal may be unstable against one.", "The hull is built from a list of measured and predicted phases of these elements, in the same method. Most of those were relaxed by a learned potential and then loosely by DFT, which in a few left the potential's cell as it was.", "A label such as Br1 counts that element's sites, in the structure's order.", "The formation energy is relative to bcc Cs, solid Br₂ and F₂ molecules.", "Our list of phases has no other structure of this formula, so none was compared.", "The gap of a halide in r²SCAN is typically 25 to 35% too narrow, by our tests."], "structure": {"cell": {"a": 7.693, "b": 8.097, "c": 14.321, "beta": 122.62}, "sites": [["Cs", "4e", 0.1231, 0.084, 0.1911], ["Br", "4e", 0.2392, 0.5765, 0.1207], ["Br", "4e", 0.4819, 0.2211, 0.0192], ["F", "4e", 0.0506, 0.5266, 0.1546], ["F", "4e", 0.083, 0.7329, 0.5431], ["F", "4e", 0.2363, 0.1547, 0.8889], ["F", "4e", 0.2703, 0.7219, 0.8471], ["F", "4e", 0.3881, 0.1118, 0.6987], ["F", "4e", 0.4187, 0.0848, 0.0958], ["F", "4e", 0.4648, 0.6167, 0.0807]], "relaxed_in": "r²SCAN", "before_relaxation": {"source": "a calculated one from the Materials Project", "space_group": "P2_1/c", "cell": {"a": 7.636, "b": 8.047, "c": 14.191, "beta": 122.35}, "sites": [["Cs", "4e", 0.1222, 0.0837, 0.1903], ["Br", "4e", 0.2395, 0.575, 0.1214], ["Br", "4e", 0.4808, 0.2209, 0.019], ["F", "4e", 0.0473, 0.5248, 0.1549], ["F", "4e", 0.0841, 0.7331, 0.5428], ["F", "4e", 0.2341, 0.1551, 0.8874], ["F", "4e", 0.27, 0.7219, 0.8468], ["F", "4e", 0.3897, 0.1142, 0.7005], ["F", "4e", 0.4168, 0.0819, 0.0961], ["F", "4e", 0.4667, 0.6148, 0.0812]]}}, "values": {"formation_energy_eV_per_atom": -1.431, "energy_above_hull_meV_per_atom": 0, "cohesive_energy_eV_per_atom": 2.38, "band_gap_eV": 3.23, "gap_is_direct": true, "least_direct_gap_eV": 3.23, "density_g_per_cm3": 3.76, "volume_Å3_per_atom": 18.78, "magnetic_order": "none", "dimensions_of_bonding": 3, "is_polar": false, "nearest_neighbours_Å": {"Br–F": 1.8, "Cs–F": 3.05}, "neighbours": {"Cs": "12 F at 3.05 to 3.62 Å [1 more F at 4.20 Å]", "Br1": "4 F at 1.81 to 2.13 Å", "Br2": "4 F (3 at 1.80 to 1.89 and 1 at 2.14 Å)", "F1 and F6": "1 Br at 1.80 to 1.81 Å and 1 Cs at 3.17 to 3.22 Å", "F2, F3 and F4": "1 Br at 1.88 to 1.90 Å and 2 Cs at 3.05 to 3.26 Å", "F5": "1 Br at 1.87 Å and 2 Cs at 3.16 and 3.57 Å", "F7": "2 Br at 2.13 and 2.14 Å (139° apart) and 1 Cs at 3.10 Å"}, "lowest_mixture_of_other_formulas": [{"formula": "CsBrF4", "space_group": "Immm", "share_of_atoms": 0.6, "formation_energy_eV_per_atom": -1.752, "structure_is_from": "the Materials Project"}, {"formula": "BrF3", "space_group": "Cmc2_1", "share_of_atoms": 0.4, "formation_energy_eV_per_atom": -0.918, "structure_is_from": "the Materials Project"}], "energy_above_that_mixture_meV_per_atom": -13}, "notes_on_the_results": {"notes": ["Through its 4 F, each Br shares a corner with 1 Br (Br–F–Br 139°). That count leaves out Cs.", "The relaxed crystal is itself among the listed phases, one from the Materials Project, and the Materials Project or the COD lists a sample in its space group.", "No moments survive from a start with parallel spins.", "The band gap is direct, at Γ."]}, "run_times": {"relaxation_and_ground_state": ["The learned potential PET-MAD, first guess at the structure, which DFT may not use (40 atoms): 13 s on 4 vCPUs (AMD EPYC).", "r²SCAN single point, 2 runs (40 atoms): 16 s (18 k-points, spin-polarised) and 19 s (60 k-points) on 16 vCPUs (AMD EPYC).", "r²SCAN relaxation (40 atoms, 18 k-points, 10 steps): 33 s on 16 vCPUs (AMD EPYC).", "r²SCAN single point with band energies, 2 runs (40 atoms, 18 k-points): 12 s (bands at 5 k-points) and 23 s (bands at 46 k-points) on 16 vCPUs (AMD EPYC).", "Together these used 28 vCPU-minutes."]}}